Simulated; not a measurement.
{"formula": "Ag5Sb", "space_group": "C2/m", "property": "electric field gradients and quadrupole couplings", "method": {"name": "r²SCAN", "program": "dft", "known_error": "In our tests on 74 crystals, 83 quadrupole couplings of various elements lay typically 10% from the measured ones, and within 25% four times in five, though small ones can be far off."}, "notes": ["The gradients are for atoms at rest. Vzz is the tensor's principal value of largest size. A coupling is the size of eQVzz/h, for the isotope's tabulated quadrupole moment Q (Stone, IAEA, INDC(NDS)-0833, 2021). A site's number counts its element's sites in the structure's order.", "Spin–orbit coupling is left out, which can move the gradients at and beside Sb. In our tests it moved some heavy elements' by next to nothing, and Bi's in Bi₂Se₃ by over half."], "caution": "Some of these results are doubtful; see the notes after them.", "structure": {"cell": {"a": 5.099, "b": 9.17, "c": 5.037, "beta": 107.65}, "sites": [["Ag", "2a", 0, 0, 0], ["Ag", "4g", 0, 0.3263, 0], ["Ag", "4h", 0, 0.167, 0.5], ["Sb", "2d", 0, 0.5, 0.5]], "relaxed_in": "r²SCAN", "starting_structure": "a calculated one from the Alexandria database"}, "values": {"sites": {"Ag1": {"Vzz_1e21_V_per_m2": -2.92, "asymmetry": 0.82}, "Ag2": {"Vzz_1e21_V_per_m2": -0.75, "asymmetry": 0.45}, "Ag3": {"Vzz_1e21_V_per_m2": -1.17, "asymmetry": 0.28}, "Sb": {"Vzz_1e21_V_per_m2": -3.77, "asymmetry": 0.06, "Vzz_axis": "at 63° to its shortest bond (to Ag)", "isotope": "121Sb", "quadrupole_coupling_size_MHz": 49.5, "highest_NQR_line_MHz": 14.9}}}, "ground_state": {"method": "r²SCAN", "program": "dft", "energy_above_hull_meV_per_atom": 58, "magnetic_order": "none"}, "notes_on_the_results": {"notes": ["At Sb, a coarser mesh of k-points changes the gradient by 6%.", "By Löwdin's projections, Sb's p orbital along the axis of Vzz holds 1.34 electrons, and the two across it 1.29 each on average. These counts move charge from anions to cations, so they compare only between sites with like neighbours, and to about 0.03 electron. In our tests an imbalance of under 0.2 electron followed the gradient poorly.", "At Ag1, Ag2 and Ag3, a coarser mesh of k-points may change the gradient by up to a quarter, or by 0.04 × 10²¹ V/m² where it is small.", "Where the asymmetry is near 1, Vzz's sign and axis say little.", "The remaining notes are on the crystal's structure and ground state.", "Another structure of this formula, one from Alexandria in space group Cmmm, lies 19 meV per atom below the crystal."]}, "run_times": {"this_property": ["r²SCAN single point with electric field gradients, 2 runs (6 atoms): 24 s (1,617 k-points) and 38 s (3,402 k-points) on 16 vCPUs (Intel Xeon).", "r²SCAN single point (6 atoms, 864 k-points): 76 s on 4 vCPUs (Intel Xeon).", "Together these used 22 vCPU-minutes."]}}